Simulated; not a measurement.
{"formula": "Ti6Sn5", "space_group": "Immm", "property": "plasma frequency and Fermi velocity", "method": {"name": "r²SCAN", "program": "The DFT code and BoltzTraP2 26.3.1", "known_error": "In our tests on 28 metals, its plasma frequencies missed the measured ones by 13% in the median and were mostly too high, most of all in the magnets Fe and FeSn, at 1.7 and 2.6 times the measured."}, "notes": ["BoltzTraP2 interpolated the bands from 2244 irreducible k-points. The sums over the Fermi surface are at 300 K, without spin–orbit coupling. The plasma frequency is Drude's, unscreened. All electrons are taken to have one mean free path λ, which isn't calculated. Correlations that make electrons heavier are left out.", "These are the figures of the magnetic order that is given, and can change much with that order.", "The remaining notes are on the crystal's structure and ground state.", "A real form can lie above another if it is made at high pressure or temperature. DFT can also misrank two forms, as r²SCAN puts rutile above anatase, and hcp Co above bcc."], "caution": "The crystal's structure or ground state is in some doubt; see the notes after the results.", "structure": {"cell": {"a": 5.707, "b": 9.091, "c": 16.575}, "sites": [["Ti", "4e", 0.2344, 0, 0], ["Ti", "4i", 0, 0, 0.3428], ["Ti", "8k", 0.25, 0.25, 0.25], ["Ti", "8l", 0, 0.2714, 0.0859], ["Sn", "4f", 0.2547, 0.5, 0], ["Sn", "4i", 0, 0, 0.1695], ["Sn", "4j", 0.5, 0, 0.2929], ["Sn", "8l", 0, 0.3074, 0.3954]], "relaxed_in": "r²SCAN", "starting_structure": "a measured one from the Crystallography Open Database"}, "values": {"plasma_frequency_eV": 1.26, "rms_fermi_velocity_1e5_m_per_s": 1.33, "resistivity_times_mean_free_path_1e-16_ohm_m2": 45.6, "lowest_plasma_frequency_eV": 1.12, "highest_plasma_frequency_eV": 1.35, "resistivity_times_mean_free_path_along_best_axis_1e-16_ohm_m2": 40.9, "resistivity_times_mean_free_path_along_worst_axis_1e-16_ohm_m2": 59.1}, "ground_state": {"method": "r²SCAN", "program": "dft", "energy_above_hull_meV_per_atom": 26, "magnetic_order": "antiferromagnetic", "kind_of_order_is_decided_in_this_method": false}, "notes_on_the_results": {"notes": ["The plasma frequency is 1.35 eV along a, 1.28 along b and 1.12 along c, with a root mean square of 1.26.", "The resistivity times λ is 40.9 × 10⁻¹⁶ Ω m² along b, 41.1 along a and 59.1 along c, with a harmonic mean of 45.6.", "The remaining notes are on the crystal's structure and ground state.", "The crystal lies 26 meV per atom above another structure of this formula, a measured one (COD 1528037) in space group P6_3/mmc.", "The magnetic order is undecided, since the lowest states are too close to rank with confidence. DFT often gives a metal weak moments that the real one lacks, so this one's may not be real."]}, "run_times": {"this_property": ["r²SCAN single point with band energies, 27 runs (44 atoms, 120 k-points, spin-polarised): from 3.9 min (bands at 30 k-points) to 17 min (bands at 250 k-points) on 16 vCPUs (AMD EPYC), summing to 5.0 h.", "BoltzTraP2, band interpolation and Boltzmann transport, 6 runs (44 atoms): from 4 s (48 bands, 30 irreducible k-points) to 48 s (50 bands, 2,244 irreducible k-points) on 4 vCPUs (AMD EPYC), summing to 81 s.", "Together these used 80 vCPU-hours."]}}